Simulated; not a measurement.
{"formula": "Tm", "space_group": "P6_3/mmc", "property": "relaxed structure and ground state", "method": {"name": "HSEsol", "program": "our DFT code", "in_general": "The crystal is relaxed with density functional theory in our DFT code, a plane-wave PAW code, using HSEsol, a hybrid of PBEsol with a quarter of exact exchange at short range, with spin. DFT starts from a learned potential's guess (PET-MAD or PET-OMat) where that lies near the starting structure, and from the starting structure too where the guess goes far. A few collinear magnetic orders are tried wherever a moment survives, and the relaxation keeps the starting symmetry unless such an order lowers it. All this is at 0 K, for perfectly ordered crystals, without zero-point energy, spin–orbit coupling, a Hubbard U or long-range dispersion forces. Here r²SCAN relaxes each crystal first and searches its magnetic orders. HSEsol then relaxes it again on a coarser k-mesh, and its energy is corrected to the usual mesh by the change that r²SCAN shows between the two. In HSE06, where we tested it, that leaves an error of about 2 meV per atom in an insulator, and up to 20 in a metal. Where both functionals give a crystal no moments and a gap of over 0.15 eV, and r²SCAN shows that the coarser mesh displaces its structure, that is corrected in the same way.", "caveats": ["In a magnetic alloy or element, HSEsol has several states of the d orbitals, and one of lower symmetry may lie below this one. In our tests in HSE06 one did in four of eight such metals, by 0.04 to 0.21 eV per atom. Opposed spins can themselves lower the symmetry and reach such a state, so the difference between the two orders may be off by as much.", "Holding 4f in the core can leave false steps in formation energy against La and Lu, which keep it in the valence. We haven't measured them in HSEsol. A frozen 4f shell overstates the lanthanides' contraction. In our r²SCAN tests against measured cells, insulators' volumes were typically 2% too large with Pr or Nd and 1 to 2% too small with Dy to Tm, against 0.5% too large with Y, La or Lu.", "HSEsol keeps HSE06's screening length, which HSE06's authors chose partly by its agreement with 13 solids' measured band gaps.", "Our PAW files hold the 4f electrons of Tm in the core, as those of a trivalent ion, so its 4f moments and levels are left out unless a method treats that shell by name."]}, "notes": ["Tm is calculated as trivalent, with its 4f electrons held in the core, so their moment and levels are left out. Its PAW file is pslibrary's, regenerated by Quantum ESPRESSO 7.5's atomic code with an added f projector that was set by agreement with VASP.", "Holding 4f in the core can leave false steps in formation energy against La and Lu, which keep it in the valence. We haven't measured them in HSEsol. A frozen 4f shell overstates the lanthanides' contraction. In our r²SCAN tests against measured cells, insulators' volumes were typically 2% too large with Pr or Nd and 1 to 2% too small with Dy to Tm, against 0.5% too large with Y, La or Lu.", "In a magnetic alloy or element, HSEsol has several states of the d orbitals, and one of lower symmetry may lie below this one. In our tests in HSE06 one did in four of eight such metals, by 0.04 to 0.21 eV per atom. Opposed spins can themselves lower the symmetry and reach such a state, so the difference between the two orders may be off by as much.", "HSEsol began from r²SCAN's result, and ran on a coarser k-mesh. Its energy is corrected to the usual mesh by the change that r²SCAN shows between the two, which in a metal leaves it uncertain by 5 to 20 meV per atom."], "structure": {"cell": {"a": 3.51, "c": 5.629}, "sites": [["Tm", "2c", "1/3", "2/3", 0.25]], "relaxed_in": "HSEsol", "starting_structure": "a measured one from the Crystallography Open Database", "before_relaxation": {"space_group": "P6_3/mmc", "cell": {"a": 3.543, "c": 5.571}, "sites": [["Tm", "2c", "1/3", "2/3", 0.25]]}}, "values": {"volume_Å3_per_atom": 30.02, "density_g_per_cm3": 9.34, "formation_energy_eV_per_atom": 0.0, "band_gap_eV": 0.0, "magnetic_order_without_4f_moments": "ferromagnetic", "net_spin_moment_without_4f_moments_μB_per_formula_unit": 0.64, "largest_atomic_spin_moment_without_4f_moments_μB": 0.36}, "measured": ["Measured at an unlisted temperature: a = 3.543 Å and c = 5.571 Å (Harris and Raynor, Journal of the Less-Common Metals 17, 336, 1969; COD 1540058). The relaxed volume is 0.8% smaller."], "notes_on_the_results": {"notes": ["Relaxed Tm: space group P6_3/mmc, 2 atoms in the primitive cell, 30.02 Å³ per atom, 9.34 g/cm³", "Neighbours: Tm has 12 Tm (6 at 3.47 and 6 at 3.51 Å) [anticuboctahedron].", "Formation energy: 0.000 eV per atom, from hcp Tm (space group P6_3/mmc, with weak ferromagnetic 5d moments in HSEsol).", "Magnetism: ferromagnetic, with a net moment of 0.64 μB per formula unit (μ₀M = 0.247 T). The moments within atomic spheres, whose radii are about 0.4 of each atom's shortest bond and so grow with it, are Tm 0.36 μB. Tm's 4f moment is left out, since its 4f electrons are held in the core. r²SCAN searched the magnetic orders from seven collinear starts, and its best with opposed spins was then relaxed in HSEsol too. In HSEsol that lies 14.7 meV per Tm above parallel spins, give or take 20 on these k-meshes, which is too little to rank them. In r²SCAN itself, the best order with opposed spins lies 8.6 meV per Tm above parallel spins.", "r²SCAN had relaxed the crystal to 30.49 Å³ per atom.", "Band gap (HSEsol): none, so it is a metal."]}, "run_times": {"this_calculation": ["Our DFT code, r²SCAN single point, 16 runs: from 2 s (2 atoms, 1,152 k-points, light settings) to 2.2 min (4 atoms, 576 k-points, spin-polarised, light settings) on 4 vCPUs, summing to 10 min.", "Our DFT code, r²SCAN single point (4 atoms, 1,800 k-points, spin-polarised): 24 s on 16 vCPUs (AMD EPYC).", "Our DFT code, r²SCAN relaxation, 4 runs (2 atoms): from 13 s (4,332 k-points, 3 steps) to 34 s (1,764 k-points, 6 steps) on 4 vCPUs, summing to 92 s.", "Our DFT code, r²SCAN relaxation, 5 runs (spin-polarised): from 9 s (2 atoms, 4,332 k-points, 2 steps) to 40 s (4 atoms, 2,166 k-points, 6 steps) on 16 vCPUs (AMD EPYC), summing to 95 s.", "Our DFT code, HSEsol single point, 2 runs (spin-polarised): 3.8 min (2 atoms, 968 k-points) and 9.4 min (4 atoms, 484 k-points) on 16 vCPUs.", "Our DFT code, HSEsol relaxation, 2 runs (spin-polarised, 4 steps): 11 min (2 atoms, 968 k-points) and 18 min (4 atoms, 484 k-points) on 16 vCPUs (Intel Xeon).", "Together these used 13 vCPU-hours."]}}